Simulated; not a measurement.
{"formula": "Ca4Zn2Ga", "space_group": "R-3m", "property": "optical response and colour of a metal", "method": {"name": "r²SCAN", "program": "dft", "known_error": "In our tests on 21 metals, its reflectance near 633 nm missed the measured one by 4 percentage points in the median, but by 19 to 28 in copper, TiN and AuAl₂, and in an earlier test by 38 in VN."}, "notes": ["The spectrum is that of independent particles, without local fields or spin–orbit coupling. The free electrons' damping isn't calculated, but taken as 0.1 eV. The transitions between bands are smeared by 0.1 eV, and their lifetimes, which would smooth peaks and dips, are left out.", "A reflectance is a flat surface's at normal incidence, and the colour is that of its mirror reflection in daylight. They and ε are means over polarisations. The film is free-standing and has that mean ε, and the sunlight is AM1.5G. The sphere is far smaller than the wavelength, and a value for a range is a mean over photon energy.", "The lowest plasmon is taken as the first energy at which ε₁ rises through zero with an ε₂ under 2, or under 5 if that zero is sharp. The strongest peak of energy loss can lie far higher. Over 8 eV ε₁ often grazes zero, so the plasmon can be many eV wide, and another zero could have counted. Its energy hasn't been tested against measurement."], "values": {"unscreened_plasma_energy_of_free_electrons_eV": 3.28, "polarisation_of_plasmon_and_onset": "none, as they are those of the mean ε", "lowest_plasmon_eV": 9.68, "interband_onset_eV": null, "reflectance_percent": {"450 nm": 56, "550 nm": 58, "633 nm": 68, "650 nm": 71}, "permittivity_at_633_nm": {"ε1": -8.5, "ε2": 7.5}, "interband_ε2": {"0.5 eV": 66, "0.75 eV": 53, "1 eV": 49, "1.25 eV": 24, "1.5 eV": 18, "2 eV": 7.4, "3 eV": 4.9, "5 eV": 4.7}, "plasmonic_quality_−ε1/ε2_at_633_nm": 1.1, "colour_CIELAB": {"L*": 82, "a*": 3, "b*": 4, "C*": 5}, "sunlight_absorbed_by_an_opaque_piece_percent": 32, "daylight_through_a_10_nm_film_percent": 44, "width_of_hyperbolic_range_eV": 0.0, "absorption_of_a_small_sphere_in_water_um2_per_um3": {"400 to 700 nm": 37, "700 to 1350 nm": 4.4}, "mean_interband_ε2_from_800_to_2500_nm": 41}, "structure": {"cell": {"a": 5.148, "c": 25.396}, "sites": [["Ca", "6c", 0, 0, 0.1245], ["Ca", "6c", 0, 0, 0.3753], ["Zn", "6c", 0, 0, 0.2514], ["Ga", "3a", 0, 0, 0]], "relaxed_in": "r²SCAN", "starting_structure": "a calculated one from the Alexandria database"}, "ground_state": {"method": "r²SCAN", "program": "dft", "energy_above_hull_meV_per_atom": 78, "magnetic_order": "none"}, "notes_on_the_results": {"notes": ["The mean ε₁ first rises through zero at 4.43 eV, but with an ε₂ of 4.5 that is too damped to count as a plasmon. With such a loss a zero counts only if its width is under a fifth of its energy, and this one's width is more than that energy. The lowest zero that is sharp, or has little loss, is the plasmon at 9.68 eV.", "Up to 8 eV, the mean ε₂ of the transitions between bands has local peaks of 5.5 at 4.7 eV and 2.0 at 7.7 eV. It is already over 1 at 0.3 eV, the lowest energy that is looked at, so no onset is given. A clear window, in which it stays under 1 just above the plasmon, is looked for only where the plasmon lies under 5 eV.", "At 633 nm, depending on the polarisation, it reflects 70% across c and 64% along c, a contrast of 6 points.", "Between 0.5 and 5 eV, a small sphere of it in water absorbs with its most prominent peak at 3.80 eV, where its cross-section for each volume is 87 μm² per μm³ and ε is −1.6 + 3.4i for the polarisation that absorbs most. By 5 eV that cross-section has risen further, to 104. The sphere's plasmon needs ε₁ near −3.5 and a small ε₂.", "From 4.22 eV to 4.56 eV, ε₁ is negative for one polarisation and positive for another. But to count as hyperbolic it has to be larger in size than ε₂ in both, and no such range is 0.05 eV wide. Within that stretch it comes nearest at 4.48 eV, where ε is 0.28 + 4.7i across c and −0.41 + 4.9i along c."]}, "run_times": {"this_property": ["r²SCAN single point with independent-particle optics (7 atoms, 338 k-points, 169-point k-mesh for the optics, 113 bands, k·p interpolation between the k-points): 85 s on 4 vCPUs (Intel Xeon)."]}}